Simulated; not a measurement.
{"formula": "HfNbMo", "space_group": "I4mm", "property": "plasma frequency and Fermi velocity", "method": {"name": "r²SCAN", "program": "The DFT code and BoltzTraP2 26.3.1", "known_error": "In our tests on 28 metals, its plasma frequencies missed the measured ones by 13% in the median and were mostly too high, most of all in the magnets Fe and FeSn, at 1.7 and 2.6 times the measured."}, "notes": ["BoltzTraP2 interpolated the bands from 338 irreducible k-points. The sums over the Fermi surface are at 300 K, without spin–orbit coupling. The plasma frequency is Drude's, unscreened. All electrons are taken to have one mean free path λ, which isn't calculated. Correlations that make electrons heavier are left out."], "structure": {"cell": {"a": 3.29, "c": 10.165}, "sites": [["Hf", "2a", 0, 0, 0], ["Nb", "2a", 0, 0, 0.3088], ["Mo", "2a", 0, 0, 0.67]], "relaxed_in": "r²SCAN", "starting_structure": "a calculated one from the Alexandria database"}, "values": {"plasma_frequency_eV": 5.29, "rms_fermi_velocity_1e5_m_per_s": 4.02, "resistivity_times_mean_free_path_1e-16_ohm_m2": 7.89, "lowest_plasma_frequency_eV": 3.78, "highest_plasma_frequency_eV": 5.91, "resistivity_times_mean_free_path_along_best_axis_1e-16_ohm_m2": 6.44, "resistivity_times_mean_free_path_along_worst_axis_1e-16_ohm_m2": 14.3}, "ground_state": {"method": "r²SCAN", "program": "dft", "energy_above_hull_meV_per_atom": 47, "magnetic_order": "none"}, "notes_on_the_results": {"notes": ["The plasma frequency is 5.91 eV in the ab plane and 3.78 along c, with a root mean square of 5.29. On their own k-mesh, these sums have 1.22 states per eV and atom at the Fermi level.", "The resistivity times λ is 6.44 × 10⁻¹⁶ Ω m² in the ab plane and 14.3 along c, with a harmonic mean of 7.89.", "The remaining notes are on the crystal's structure and ground state.", "Another structure of this formula, one from Alexandria in space group Imma, lies 43 meV per atom below the crystal."]}, "run_times": {"this_property": ["r²SCAN single point with band energies, 3 runs (3 atoms, 800 k-points): from 19 s (bands at 153 k-points) to 28 s (bands at 320 k-points) on 4 vCPUs (Intel Xeon), summing to 72 s.", "BoltzTraP2, band interpolation and Boltzmann transport, 2 runs (3 atoms, 5 bands): 5 s (153 irreducible k-points) and 5 s (338 irreducible k-points) on 4 vCPUs (AMD EPYC).", "Together these used 5.5 vCPU-minutes."]}}